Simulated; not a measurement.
{"formula": "TbFe3(BO3)4", "space_group": "R32", "property": "infrared spectrum", "method": {"name": "r²SCAN+U (U = 2.5 eV on Fe), from the harmonic vibrations at Γ and the Born charges, with those charges from Berry phases, and with the electronic permittivity in HSE06", "program": "our DFT code", "known_error": "In our tests of r²SCAN on 200 measured infrared and Raman lines of 41 crystals, half of the frequencies were within 1.6% and nine in ten within 7%, soft ones worst, but no intensity was compared with a measurement; none of those tests used our PAW files with 4f in the core or was on a magnet."}, "notes": ["In our tests HSE06's electronic permittivity was 5% below the measured one in MnO, and 7 to 25% below PBEsol+U's in four oxides.", "By symmetry, the optical modes are 7A1, seen in Raman spectra alone; 12A2, seen in infrared spectra alone; and 19E, seen in both Raman and infrared spectra.", "Only a few kinds of bond are examined in naming a mode's motion, so it may also stretch others.", "The lines are at their harmonic, transverse frequencies. Stability away from Γ wasn't calculated. Intensities are areas, averaged over directions and for a mole of the formula as it's written. A relative one has the largest as 100, and is null where symmetry forbids the line. Brackets give the direction of the field that is absorbed. Only the main shares of the kinetic energy are given.", "The remaining notes are on the crystal's structure and ground state.", "Tb is calculated as trivalent, with its 4f electrons held in the core, so their moment and levels are left out. Its PAW file is pslibrary's, regenerated with an added f projector that was set by agreement with VASP.", "Tb's filled 4f level can really lie above the anions' bands, and narrow the gap greatly.", "In our tests on oxides, the gap in r²SCAN with a U missed measured ones by 0.5 eV on average, and was about as often too wide as too narrow.", "r²SCAN+U can choose the wrong magnetic order, or give one to a crystal that really has none."], "structure": {"cell": {"a": 9.56, "c": 7.58}, "sites": [["Tb", "3a", 0, 0, 0], ["Fe", "9d", 0.4518, 0, 0], ["B", "3b", 0, 0, 0.5], ["B", "9e", 0.5504, 0, 0.5], ["O", "9e", 0.1438, 0, 0.5], ["O", "9e", 0.4069, 0, 0.5], ["O", "18f", 0.0231, 0.8133, 0.1812]], "relaxed_in": "r²SCAN+U (U = 2.5 eV on Fe)", "starting_structure": "a calculated one from the Materials Project"}, "values": {"infrared_active_lines": 31, "strongest_line_cm-1": 1224, "its_intensity_km_per_mol": 8989, "total_intensity_km_per_mol": 22077, "highest_polar_longitudinal_frequency_cm-1": 1427, "lines": [{"frequency_cm-1": 44, "symmetry": "A2 (∥ c)", "relative_intensity": 0, "raman_active": false, "kinetic_energy": "O 45%, Tb 40%"}, {"frequency_cm-1": 87, "symmetry": "E (⊥ c)", "relative_intensity": 2, "raman_active": true, "kinetic_energy": "Tb 55%, O 24%, Fe 18%"}, {"frequency_cm-1": 158, "symmetry": "A2 (∥ c)", "relative_intensity": 1, "raman_active": false, "kinetic_energy": "O 52%, Fe 43%"}, {"frequency_cm-1": 159, "symmetry": "E (⊥ c)", "relative_intensity": 0, "raman_active": true, "kinetic_energy": "Fe 52%, O 38%"}, {"frequency_cm-1": 178, "symmetry": "A1", "relative_intensity": null, "raman_active": true, "kinetic_energy": "Fe 57%, O 33%"}, {"frequency_cm-1": 189, "symmetry": "A2 (∥ c)", "relative_intensity": 0, "raman_active": false, "kinetic_energy": "O 51%, Fe 25%, Tb 22%"}, {"frequency_cm-1": 194, "symmetry": "E (⊥ c)", "relative_intensity": 1, "raman_active": true, "kinetic_energy": "O 74%, Fe 16%"}, {"frequency_cm-1": 201, "symmetry": "A2 (∥ c)", "relative_intensity": 1, "raman_active": false, "kinetic_energy": "O 77%, Fe 17%"}, {"frequency_cm-1": 229, "symmetry": "E (⊥ c)", "relative_intensity": 0, "raman_active": true, "kinetic_energy": "O 55%, Fe 37%"}, {"frequency_cm-1": 248, "symmetry": "A2 (∥ c)", "relative_intensity": 4, "raman_active": false, "kinetic_energy": "O 61%, Fe 30%"}, {"frequency_cm-1": 265, "symmetry": "E (⊥ c)", "relative_intensity": 3, "raman_active": true, "kinetic_energy": "O 53%, Fe 41%"}, {"frequency_cm-1": 272, "symmetry": "E (⊥ c)", "relative_intensity": 10, "raman_active": true, "kinetic_energy": "O 64%, Fe 33%"}, {"frequency_cm-1": 280, "symmetry": "A2 (∥ c)", "relative_intensity": 6, "raman_active": false, "kinetic_energy": "O 69%", "motion": "shifts BO₃ groups"}, {"frequency_cm-1": 308, "symmetry": "A1", "relative_intensity": null, "raman_active": true, "kinetic_energy": "O 69%, Fe 29%"}, {"frequency_cm-1": 310, "symmetry": "E (⊥ c)", "relative_intensity": 8, "raman_active": true, "kinetic_energy": "O 85%"}, {"frequency_cm-1": 345, "symmetry": "E (⊥ c)", "relative_intensity": 4, "raman_active": true, "kinetic_energy": "O 80%", "motion": "turns BO₃ groups"}, {"frequency_cm-1": 367, "symmetry": "A2 (∥ c)", "relative_intensity": 5, "raman_active": false, "kinetic_energy": "O 73%, B 15%", "motion": "stretches Fe–O"}, {"frequency_cm-1": 389, "symmetry": "E (⊥ c)", "relative_intensity": 10, "raman_active": true, "kinetic_energy": "O 67%, Fe 20%", "motion": "stretches Fe–O"}, {"frequency_cm-1": 392, "symmetry": "E (⊥ c)", "relative_intensity": 15, "raman_active": true, "kinetic_energy": "O 76%, Fe 15%", "motion": "stretches Fe–O"}, {"frequency_cm-1": 397, "symmetry": "A2 (∥ c)", "relative_intensity": 3, "raman_active": false, "kinetic_energy": "O 71%", "motion": "shifts BO₃ groups"}, {"frequency_cm-1": 441, "symmetry": "E (⊥ c)", "relative_intensity": 0, "raman_active": true, "kinetic_energy": "O 77%, Fe 16%", "motion": "stretches Fe–O"}, {"frequency_cm-1": 473, "symmetry": "A1", "relative_intensity": null, "raman_active": true, "kinetic_energy": "O 81%", "motion": "stretches Fe–O"}, {"frequency_cm-1": 578, "symmetry": "E (⊥ c)", "relative_intensity": 0, "raman_active": true, "kinetic_energy": "O 89%", "motion": "bends BO₃ groups"}, {"frequency_cm-1": 625, "symmetry": "A2 (∥ c)", "relative_intensity": 0, "raman_active": false, "kinetic_energy": "O 88%", "motion": "bends BO₃ groups"}, {"frequency_cm-1": 629, "symmetry": "E (⊥ c)", "relative_intensity": 0, "raman_active": true, "kinetic_energy": "O 86%", "motion": "bends BO₃ groups"}, {"frequency_cm-1": 633, "symmetry": "A1", "relative_intensity": null, "raman_active": true, "kinetic_energy": "O 92%", "motion": "bends BO₃ groups"}, {"frequency_cm-1": 667, "symmetry": "E (⊥ c)", "relative_intensity": 2, "raman_active": true, "kinetic_energy": "O 83%, B 17%", "motion": "bends BO₃ groups"}, {"frequency_cm-1": 681, "symmetry": "A2 (∥ c)", "relative_intensity": 14, "raman_active": false, "kinetic_energy": "B 76%, O 24%", "motion": "bends BO₃ groups"}, {"frequency_cm-1": 730, "symmetry": "E (⊥ c)", "relative_intensity": 0, "raman_active": true, "kinetic_energy": "B 62%, O 37%", "motion": "bends BO₃ groups"}, {"frequency_cm-1": 735, "symmetry": "A2 (∥ c)", "relative_intensity": 2, "raman_active": false, "kinetic_energy": "B 71%, O 29%", "motion": "bends BO₃ groups"}, {"frequency_cm-1": 958, "symmetry": "A1", "relative_intensity": null, "raman_active": true, "kinetic_energy": "O 100%", "motion": "stretches B–O symmetrically"}, {"frequency_cm-1": 968, "symmetry": "E (⊥ c)", "relative_intensity": 0, "raman_active": true, "kinetic_energy": "O 99%", "motion": "stretches B–O symmetrically"}, {"frequency_cm-1": 988, "symmetry": "A1", "relative_intensity": null, "raman_active": true, "kinetic_energy": "O 98%", "motion": "stretches B–O symmetrically"}, {"frequency_cm-1": 1224, "symmetry": "E (⊥ c)", "relative_intensity": 100, "raman_active": true, "kinetic_energy": "B 75%, O 24%", "motion": "stretches B–O antisymmetrically"}, {"frequency_cm-1": 1245, "symmetry": "E (⊥ c)", "relative_intensity": 11, "raman_active": true, "kinetic_energy": "B 71%, O 28%", "motion": "stretches B–O antisymmetrically"}, {"frequency_cm-1": 1256, "symmetry": "A1", "relative_intensity": null, "raman_active": true, "kinetic_energy": "B 73%, O 27%", "motion": "stretches B–O antisymmetrically"}, {"frequency_cm-1": 1274, "symmetry": "A2 (∥ c)", "relative_intensity": 1, "raman_active": false, "kinetic_energy": "B 74%, O 26%", "motion": "stretches B–O antisymmetrically"}, {"frequency_cm-1": 1294, "symmetry": "E (⊥ c)", "relative_intensity": 40, "raman_active": true, "kinetic_energy": "B 73%, O 27%", "motion": "stretches B–O antisymmetrically"}]}, "ground_state": {"method": "r²SCAN+U", "program": "our DFT code", "energy_above_hull_meV_per_atom": 19, "magnetic_order_without_4f_moments": "antiferromagnetic"}, "notes_on_the_results": {"notes": ["The Born charges, as means over directions and each element's atoms, are 3.96 for Tb, 3.81 for Fe, 2.51 for B and −2.12 for O. A line's dipole needn't follow from the mean Born charges, since their principal values run from 0.71 to 3.61 for B and from −3.24 to −1.09 for O."]}, "run_times": {"this_property": ["Our DFT code, r²SCAN+U finite-difference Γ-point phonons with their ground state (40 atoms, 50 k-points, spin-polarised): 32 min on 16 vCPUs (AMD EPYC).", "Our DFT code, r²SCAN+U single point with Berry-phase polarisation, 25 runs (40 atoms, 4×4×4 k-mesh, spin-polarised): 22 to 70 s each on 16 vCPUs (AMD EPYC), summing to 25 min.", "Our DFT code, HSE06 single point (40 atoms, 3×3×3 k-mesh, spin-polarised): 6.3 min on 16 vCPUs (AMD EPYC).", "Our DFT code, HSE06 DFPT permittivity and Born charges with their ground state (40 atoms, 3×3×3 k-mesh, spin-polarised): 36 min on 32 vCPUs (AMD EPYC).", "Together these used 36 vCPU-hours."]}}